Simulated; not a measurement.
{"formula": "Co2NiPd6", "space_group": "C2/m", "property": "Bader charges", "method": {"name": "r²SCAN, with Bader's analysis of the density", "program": "our DFT code", "known_error": "In our tests on over 100 crystals, our DFT code's and VASP's mean charges of an element differed by 0.01 e in the median, and by about 0.3 e at most, in perchlorates, where our DFT code's match a calculation with all the electrons."}, "notes": ["A Bader charge is not an oxidation state: in a salt it's usually smaller, and in an alloy it also counts how the atoms share the space.", "Our own script averages the atoms' charges, and gives any maximum of the density on a bond between two like atoms of a non-metal or metalloid to those atoms.", "Electrons between the atoms, as in an electride, count as an atom's unless the density has a maximum there.", "The remaining notes are on the crystal's structure and ground state.", "r²SCAN puts the magnetic metals Cr, Fe and Co too low in energy beside many of their compounds, so one that has been made can seem unstable, most of all where that element is among its competing phases.", "r²SCAN can give a metal moments that are too large, or that the real one lacks, and can choose the wrong order."], "caution": "The crystal's structure or ground state is in some doubt; see the notes after the results.", "structure": {"cell": {"a": 10.87, "b": 3.882, "c": 6.156, "beta": 106.83}, "sites": [["Co", "4i", 0.4433, 0, 0.6538], ["Ni", "2a", 0, 0, 0], ["Pd", "4i", 0.1045, 0, 0.675], ["Pd", "4i", 0.2147, 0, 0.3314], ["Pd", "4i", 0.3453, 0, 0.9973]], "relaxed_in": "r²SCAN", "starting_structure": "a calculated one from the Alexandria database"}, "values": {"mean_charges_e": {"Co": 0.52, "Ni": 0.28, "Pd": -0.22}, "mean_basin_volumes_Å3": {"Co": 10.8, "Ni": 10.9, "Pd": 15.3}}, "ground_state": {"method": "r²SCAN", "program": "our DFT code", "energy_above_hull_meV_per_atom": 16, "magnetic_order": "ferromagnetic"}, "notes_on_the_results": {"notes": ["The remaining notes are on the crystal's structure and ground state.", "The crystal lies 16 meV per atom above another structure of this formula, one built by analogy with a form of Fe₂NiPd₆, in space group Fmmm."]}, "run_times": {"this_property": ["Our DFT code, r²SCAN single point with Bader charges (9 atoms, 800 k-points, spin-polarised): 2.5 min on 16 vCPUs (Intel Xeon)."]}}